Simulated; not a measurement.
{"formula": "PmHTe", "space_group": "P-6m2", "property": "Bader charges", "method": {"name": "r²SCAN, with Bader's analysis of the density", "program": "our DFT code", "known_error": "In our tests on ten compounds of lanthanides with 4f in the core, our DFT code's charge on the lanthanide was 0.03 to 0.08 e higher than VASP's, and no other element's differed by more."}, "notes": ["A Bader charge is not an oxidation state: in a salt it's usually smaller, and in an alloy it also counts how the atoms share the space.", "Our own script averages the atoms' charges, and gives any maximum of the density on a bond between two like atoms of a non-metal or metalloid to those atoms.", "The values leave out spin–orbit coupling.", "The remaining notes are on the crystal's structure and ground state.", "Pm is calculated as trivalent, with its 4f electrons held in the core, so their moment and levels are left out. Its PAW file is pslibrary's, regenerated with an added f projector that was set by agreement with VASP.", "The gap in r²SCAN is typically 20 to 30% too narrow, by our tests.", "With spin–orbit coupling a gap in r²SCAN is usually too narrow, so it needn't be nearer the real one than the gap without.", "The ground state's values with spin–orbit coupling are our DFT code's without it, plus the changes that VASP finds in r²SCAN, since our DFT code can't add it with our PAW files that hold 4f electrons in the core."], "caution": "The crystal's structure or ground state is in some doubt; see the notes after the results.", "structure": {"cell": {"a": 4.113, "c": 4.324}, "sites": [["Pm", "1a", 0, 0, 0], ["H", "1c", "1/3", "2/3", 0], ["Te", "1f", "2/3", "1/3", 0.5]], "relaxed_in": "r²SCAN", "starting_structure": "a calculated one from the Alexandria database"}, "values": {"mean_charges_e": {"Pm": 1.74, "H": -0.62, "Te": -1.12}, "mean_basin_volumes_Å3": {"Pm": 18.7, "H": 8.8, "Te": 35.9}}, "ground_state": {"method": "r²SCAN", "program": "our DFT code", "energy_above_hull_meV_per_atom": 0, "magnetic_order_without_4f_moments": "none"}, "notes_on_the_results": {"notes": ["The remaining notes are on the crystal's structure and ground state.", "The ground state's band edges weren't searched for again with spin–orbit coupling, so its gap with that may be too wide."]}, "run_times": {"this_property": ["Our DFT code, r²SCAN single point with Bader charges (3 atoms, 9×9×9 k-mesh): 3 s on 4 vCPUs (AMD EPYC)."]}}